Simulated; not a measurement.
{"formula": "K2VBr4", "space_group": "Cmmm", "property": "band gap", "method": {"name": "HSE06, without phonons or spin–orbit coupling", "program": "dft", "known_error": "In our tests on 44 magnetic insulators of 3d metals, HSE06 missed the measured gap, mostly an edge of absorption, by 0.7 eV on average, and was usually too wide."}, "notes": ["Excitations within a partly filled d shell can absorb light far below this gap.", "Coordinates of k are in the reciprocal axes of the conventional cell.", "The remaining notes are on the crystal's structure and ground state.", "r²SCAN+U+rVV10 can choose the wrong magnetic order, or give one to a crystal that really has none."], "caution": "The crystal's structure or ground state is in some doubt; see the notes after the results.", "values": {"band_gap_eV": 3.92, "gap_type": "direct", "valence_top_at": "zone-boundary point k = (0, 1, 0)", "conduction_bottom_at": "zone-boundary point k = (0, 1, 0)", "least_direct_gap_eV": 3.92, "sizes_of_the_largest_moments_within_atomic_spheres_μB": {"V": 2.63}}, "structure": {"cell": {"a": 9.707, "b": 12.631, "c": 4.079}, "sites": [["K", "4e", 0.25, 0.25, 0], ["V", "2c", 0.5, 0, 0.5], ["Br", "4g", 0.3149, 0, 0], ["Br", "4j", 0, 0.2881, 0.5]], "relaxed_in": "r²SCAN+U+rVV10 (U = 1 eV on V)", "starting_structure": "a calculated one, made by putting other elements into a structure from the Materials Project or the Crystallography Open Database and relaxing it with the learned potential PET-OMat"}, "ground_state": {"method": "r²SCAN+U+rVV10", "program": "dft", "energy_above_hull_meV_per_atom": 57, "band_gap_eV": 2.93, "magnetic_order": "ferromagnetic", "kind_of_order_is_decided_in_this_method": false}, "notes_on_the_results": {"notes": ["Both edges belong to the majority spin.", "The remaining notes are on the crystal's structure and ground state.", "The magnetic order is undecided, since the lowest states are too close to rank with confidence.", "The gap depends on the order: in r²SCAN+U+rVV10 and on the same k-points, another state, with opposed spins and no net moment, has a gap that is 0.11 eV wider."]}, "run_times": {"this_property": ["HSE06 single point with band energies (7 atoms, 45 k-points, bands at 8 k-points, spin-polarised): 47 s on 16 vCPUs (Intel Xeon)."]}}